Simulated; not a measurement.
{"formula": "Ta2Nb5Ga", "space_group": "I4/mmm", "property": "Bader charges", "method": {"name": "r²SCAN, with Bader's analysis of the density", "program": "our DFT code", "known_error": "In our tests on over 100 crystals, our DFT code's and VASP's mean charges of an element differed by 0.01 e in the median, and by about 0.3 e at most, in perchlorates, where our DFT code's match a calculation with all the electrons."}, "notes": ["Sites are numbered by element in the order of the structure's list, and are given only where an element's atoms differ by 0.05 e or more.", "A Bader charge is not an oxidation state: in a salt it's usually smaller, and in an alloy it also counts how the atoms share the space.", "Our own script averages the atoms' charges, and gives any maximum of the density on a bond between two like atoms of a non-metal or metalloid to those atoms.", "Electrons between the atoms, as in an electride, count as an atom's unless the density has a maximum there.", "The values leave out spin–orbit coupling."], "structure": {"cell": {"a": 4.642, "c": 13.194}, "sites": [["Ta", "4e", 0, 0, 0.2477], ["Nb", "2a", 0, 0, 0], ["Nb", "8g", 0, 0.5, 0.1254], ["Ga", "2b", 0, 0, 0.5]], "relaxed_in": "r²SCAN", "starting_structure": "a calculated one from the Alexandria database"}, "values": {"mean_charges_e": {"Ta": -0.09, "Nb": 0.2, "Ga": -0.81}, "charges_of_unlike_sites_e": {"Nb1": 0.03, "Nb2": 0.24}, "mean_basin_volumes_Å3": {"Ta": 18.5, "Nb": 17.4, "Ga": 18.3}}, "ground_state": {"method": "r²SCAN", "program": "our DFT code", "energy_above_hull_meV_per_atom": 92, "magnetic_order": "none"}, "run_times": {"this_property": ["Our DFT code, r²SCAN single point with Bader charges (8 atoms, 800 k-points): 42 s on 4 vCPUs (Intel Xeon)."]}}